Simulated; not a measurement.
{"formula": "Cs2PtI2Cl4", "space_group": "I4/mmm", "property": "band gap", "method": {"name": "HSE06, without phonons or spin–orbit coupling, but for the values that name the coupling", "program": "dft", "known_error": "We have no test on such crystals, and in our tests on nine compounds of Pd, Pt or Ir without moments, none an oxide, fluoride or chloride, HSE06 missed the measured gap by 0.3 eV on average, either way."}, "notes": ["The change that spin–orbit coupling makes to the gap is from HSE06 made self-consistent with it.", "Coordinates of k are in the reciprocal axes of the conventional cell.", "The remaining notes are on the crystal's structure and ground state.", "The ground state's two gaps alone don't show whether spin–orbit coupling has inverted the bands."], "caution": "The crystal's structure or ground state is in some doubt; see the notes after the results.", "structure": {"cell": {"a": 8.085, "c": 8.795}, "sites": [["Cs", "4d", 0, 0.5, 0.25], ["Pt", "2a", 0, 0, 0], ["I", "4e", 0, 0, 0.3342], ["Cl", "8h", 0.2028, 0.2028, 0]], "relaxed_in": "r²SCAN+rVV10", "starting_structure": "a calculated one, made by putting other elements into a structure from the Materials Project or the Crystallography Open Database and relaxing it with the learned potential PET-OMat"}, "values": {"band_gap_eV": 0.6, "gap_type": "indirect", "valence_top_at": "Γ", "conduction_bottom_at": "zone-boundary point k = (0, 0, 1)", "least_direct_gap_eV": 0.8, "least_direct_gap_at": "zone-boundary point k = (0, 0, 1)", "band_gap_with_spin_orbit_eV": 0.45, "least_direct_gap_with_spin_orbit_eV": 0.69}, "ground_state": {"method": "r²SCAN+rVV10", "program": "dft", "energy_above_hull_meV_per_atom": 30, "band_gap_eV": 0.31, "band_gap_with_spin_orbit_eV": 0.16, "magnetic_order": "none"}, "notes_on_the_results": {"notes": ["The remaining notes are on the crystal's structure and ground state.", "Started from a learned potential's guess instead, DFT relaxes the crystal into another form, with space group I4/mmm and 32.32 Å³ per atom, which is 22 meV per atom lower, and which the energy above the hull doesn't count."]}, "run_times": {"this_property": ["HSE06 single point with band energies, 2 runs (9 atoms, bands at 3 k-points): 12 s (45 k-points) and 22 s (75 k-points) on 16 vCPUs (Intel Xeon).", "HSE06 single point, 2 runs (9 atoms): 12 s (45 k-points) and 15 s (75 k-points) on 16 vCPUs (Intel Xeon).", "HSE06+SOC single point with band energies, 2 runs (9 atoms, 45 k-points): 73 s (bands at 1 k-point) and 74 s (bands at 3 k-points) on 32 vCPUs.", "Together these used 95 vCPU-minutes."]}}